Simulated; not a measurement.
{"formula": "PdSnF6", "space_group": "P-31c", "property": "magnetic ordering temperature, exchange couplings and magnons", "method": {"name": "r²SCAN fit to collinear orders' energies, with a classical Monte Carlo", "program": "The DFT code and UppASD 6.0.2", "known_error": "On insulators in our tests, it came within a quarter of the measured ordering temperature for 8 of 17, and was mostly too high."}, "notes": ["The couplings are from the energies of collinear orders, with the relaxed crystal held. 10 runs were made, in cells of up to 32 atoms. The k-meshes have 24 to 48 points.", "The magnons are from linear spin-wave theory without anisotropy.", "The Curie–Weiss temperature is much rougher than an ordering temperature, and can have the wrong sign where couplings compete.", "A coupling's neighbours are the number of such pairs that an atom of its first site has, on average.", "With the same couplings, quantum spins S would have mean-field and Curie–Weiss temperatures (S + 1)/S times as large as these classical ones.", "The values leave out spin–orbit coupling.", "The remaining notes are on the crystal's structure and ground state.", "r²SCAN can choose the wrong magnetic order, or give one to a crystal that really has none."], "caution": "The crystal's structure or ground state is in some doubt; see the notes after the results.", "values": {"neel_temperature_K": 9.9, "mean_field_temperature_K": 16, "curie_weiss_temperature_K": -25, "model_keeps_the_order": true, "magnon_bandwidth_meV": 5.3, "fastest_magnon_speed_km_per_s": 4.0, "slowest_magnon_speed_km_per_s": 0.94, "mean_spins_with_what_they_induce_μB": {"Pd": 2.0}, "chief_couplings": [{"pair": "Pd–Pd", "distance_Å": 5.08, "neighbours": 6, "spins": "parallel", "J_meV": -0.19}, {"pair": "Pd–Pd", "distance_Å": 5.72, "neighbours": 6, "spins": "opposed", "J_meV": -0.9}, {"pair": "Pd–Pd", "distance_Å": 7.66, "neighbours": 6, "spins": "opposed", "J_meV": 0.02}]}, "structure": {"cell": {"a": 5.083, "c": 9.83}, "sites": [["Pd", "2c", "1/3", "2/3", 0.25], ["Sn", "2b", 0, 0, 0], ["F", "12i", -0.0005, 0.3159, 0.1173]], "relaxed_in": "r²SCAN", "starting_structure": "a calculated one from the Alexandria database"}, "ground_state": {"method": "r²SCAN", "program": "dft", "energy_above_hull_meV_per_atom": 6, "magnetic_order": "antiferromagnetic"}, "notes_on_the_results": {"notes": ["They are fitted to E = −Σ J e·e over pairs of unit vectors, so a positive J favours parallel spins. There are 3 couplings, out to 7.7 Å, which take in those of longer bonds. The fit misses the energies by 0.00 meV per spin, where those energies span 5.3 meV per spin.", "All of one atom's couplings add up to: Pd +4.19 meV. In such a sum each counts as positive where it favours this order. In the model, parallel spins lie 5.3 meV per spin above this order, with the structure held.", "In the model this order is stable against every small turn, so no spiral, canting or other order lies lower.", "The remaining notes are on the crystal's structure and ground state.", "The crystal lies 6 meV per atom above another structure of this formula, one built by analogy with a form of NiSnF₆, in space group R-3.", "Without a U, the gap in r²SCAN of a compound with moments on an open d shell can be several times too narrow."]}, "run_times": {"this_property": ["r²SCAN single point, 2 runs (16 atoms, 48 k-points, spin-polarised): 15 to 17 s each on 4 vCPUs (AMD EPYC).", "r²SCAN single point, 8 runs (32 atoms, spin-polarised): from 9 s (48 k-points) to 17 s (24 k-points) on 16 vCPUs (AMD EPYC), summing to 97 s.", "UppASD, classical Heisenberg Monte Carlo temperature scan with the model's ground state and spin waves (2 spins and 18 couplings per cell, supercells of some thousands of spins): 45 s on 16 vCPUs (AMD EPYC).", "Together these used 40 vCPU-minutes."]}}